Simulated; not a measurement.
{"material": "amorphous SiO₂/largely crystalline HfO₂ with an oxide layer of 75% Ca and 25% In", "family": "dipole layers between amorphous silica and largely crystalline hafnia", "design": {"dopant": "In", "codopant": "Ca", "share": 75}, "added_cations_1e14_per_cm2": {"Ca": 5.44, "In": 1.81}, "method": "Learned potentials made this structure. NEP89 quenched the two films, and PET-MAD relaxed them, and then, with every mass set to 25 u, melted the middle of the stack at 5000 K, held it at 3200 K for 4.5 ps, cooled it to 1400 K in 9 ps and then to 100 K, and relaxed it. r²SCAN at 500 eV (PAW, Γ point, dipole correction) then relaxed it for up to 12 steps, towards 0.12 eV/Å. Atoms tagged 0 stayed where the potentials put them, and those tagged 2 moved as one body. The undoped stacks' and crystalline oxides' values were calculated beforehand in the DFT code, with the same PAW files. A threshold shift is the vacuum step of a blank, which is the same stack with a layer of HfO₂, less this stack's.", "check_against_measurements": "This method missed its check: for six elements, differences between mean shifts were 0.32 V off, where 0.25 was allowed and predicting no change gives 0.44. That supports a large change's direction, and not its size. The other quantities are unchecked. No measured shift was compared for Ca. No measured shift was compared for In.", "limits": "There is no silicon channel, gate metal or fixed charge, and the layer was put at the interface by hand. The potentials have no explicit long-range electrostatics. PET-MAD's energies favour large dipoles more than r²SCAN's do, so it probably exaggerates differences between layers. The slab's free faces can set its gap. The melt's height is fixed by an assumed volume for each oxide, which the added thickness mostly repeats.", "note": "This is one small glass. Its step scatters from glass to glass by 0.6 to 1.2 V, depending on the layer, so only the mean of many is a prediction. A state's shares are as the DFT code divides it among the atoms, and another division would give other shares.", "zero_of_the_shifts": "The blank only adds HfO₂ to HfO₂, which should shift nothing, yet its vacuum step lies 0.26 ± 0.05 V from that of the stack with no layer, for an unknown cause. So the zero of these shifts is unsure by about that much, and those from the blank were mostly more negative than the measured ones.", "threshold_shift_of_all_cells_V": {"mean": -0.703, "standard_error": 0.071, "cells": 127, "mean_from_the_stack_with_no_layer": -0.442}, "r2SCAN": {"vacuum_step_hafnia_less_silica_eV": -0.147, "slab_gap_eV": 2.781, "highest_filled_state_shares": {"O": 0.95, "Si": 0.0, "Hf": 0.05, "Ca": 0.0, "In": 0.0}, "lowest_empty_state_shares": {"O": 0.48, "Si": 0.04, "Hf": 0.02, "Ca": 0.01, "In": 0.43}, "threshold_shift_V": -0.86, "largest_force_left_eV_per_angstrom": 0.08, "dopants": {"Ca": {"effective_coordination_number": 4.47, "oxygen_bond_angstrom": 2.33, "share_of_its_oxygens_on_Si": 0.5, "share_of_its_oxygens_on_Hf": 0.62}, "In": {"effective_coordination_number": 4.31, "oxygen_bond_angstrom": 2.1, "share_of_its_oxygens_on_Si": 0.56, "share_of_its_oxygens_on_Hf": 0.44}}, "Si_O_Si_bridges": 41, "oxygens_on_one_Si": 15, "O_O_bonds": 0}, "structure_from_the_learned_potentials": {"cell_angstrom": [10.5, 10.5, 29.0], "elements": "O Si O Si O O O O O O Si O Si O O O O Si O Si O O O Si O O Si O O O O Si Si Si O O Si O Si O O O O O O O Si Si Si O Si O Si Si O Si O O O O Si O Si Si O O O O O O Si O O Hf O O Hf Hf Hf Hf O Hf O O Hf O Hf Hf Hf Hf O Hf O O O Hf O O Hf Hf O O O O O O O O O O O Hf Hf O O O O O Hf O Hf Hf O Hf Hf O O O Hf O O O O O O O Hf O O O O O O O O O Ca O In O Ca Ca In Ca Ca Ca O O O O O", "tags": "01110011101001001010010001100110000011100011000111010000011110111111101121121222211212222111122112211222212212121121222121121112222112111112121111111111111111111", "positions_angstrom": [[3.092, 1.121, 7.741], [1.222, 9.758, 11.122], [5.348, 5.774, 9.917], [6.036, 1.923, 11.427], [2.183, 6.984, 5.95], [3.866, 6.94, 7.99], [1.636, 2.272, 9.68], [9.904, 8.465, 9.68], [0.98, 2.932, 12.115], [9.058, 6.115, 8.659], [4.31, 9.002, 15.108], [5.565, 9.463, 7.583], [1.804, 0.98, 8.706], [2.047, 8.163, 11.103], [3.583, 2.873, 5.927], [0.832, 9.074, 6.588], [6.927, 1.938, 12.772], [8.568, 6.41, 7.149], [2.035, 10.104, 9.586], [7.041, 9.083, 8.144], [3.903, 4.361, 8.224], [0.018, 9.144, 12.268], [1.005, 6.893, 8.261], [4.42, 4.039, 6.71], [9.868, 6.897, 6.259], [5.274, 3.439, 11.313], [2.429, 0.586, 13.569], [9.535, 0.22, 5.58], [8.294, 2.97, 8.21], [0.103, 0.562, 10.858], [2.401, 0.041, 12.015], [8.001, 0.454, 6.113], [0.483, 0.132, 6.315], [3.167, 1.306, 6.136], [6.786, 10.088, 5.375], [8.024, 4.979, 6.526], [2.734, 6.512, 16.446], [6.111, 5.646, 12.458], [1.783, 6.553, 11.276], [7.524, 7.674, 7.391], [7.779, 2.079, 5.934], [0.487, 0.898, 7.762], [6.92, 9.008, 9.762], [1.238, 7.076, 16.94], [7.997, 10.326, 7.642], [5.934, 3.531, 6.916], [3.774, 6.914, 6.346], [8.142, 3.073, 9.807], [0.454, 2.151, 10.835], [5.355, 8.26, 14.112], [7.532, 3.424, 6.858], [4.974, 0.789, 11.278], [3.947, 5.738, 9.097], [5.308, 9.598, 5.986], [4.627, 8.132, 5.634], [0.841, 7.464, 6.738], [4.285, 0.281, 5.568], [7.135, 1.88, 10.213], [3.346, 10.012, 14.34], [8.825, 0.255, 13.5], [7.941, 1.568, 13.987], [4.343, 5.45, 5.882], [10.28, 6.94, 9.341], [6.091, 4.881, 11.075], [9.602, 2.969, 10.457], [3.462, 7.746, 15.712], [0.252, 6.189, 10.712], [2.82, 5.772, 10.245], [7.54, 4.45, 10.46], [1.712, 0.873, 5.503], [10.2, 9.888, 13.742], [2.994, 2.088, 13.839], [3.697, 3.052, 21.618], [5.943, 1.146, 16.899], [7.648, 7.593, 15.653], [8.897, 8.298, 23.573], [0.878, 8.447, 18.556], [10.194, 3.047, 23.201], [2.283, 8.3, 22.1], [4.946, 3.048, 23.202], [6.418, 10.048, 21.811], [8.424, 4.232, 15.809], [2.466, 3.087, 18.04], [8.946, 6.547, 21.615], [8.51, 10.04, 19.349], [8.897, 1.3, 23.573], [10.194, 6.547, 23.201], [10.195, 10.047, 23.202], [7.531, 1.298, 22.097], [9.541, 7.258, 16.012], [0.886, 0.432, 14.017], [3.766, 3.015, 19.541], [2.257, 8.423, 19.989], [8.946, 10.046, 21.616], [3.648, 8.3, 23.576], [6.779, 6.909, 13.942], [2.664, 4.775, 20.044], [3.648, 4.804, 23.577], [2.282, 4.801, 22.101], [4.623, 6.378, 19.534], [4.744, 2.678, 16.404], [0.838, 4.798, 23.623], [3.648, 1.301, 23.575], [8.898, 4.799, 23.574], [1.169, 6.55, 21.812], [5.051, 9.852, 16.298], [8.948, 3.048, 21.614], [6.091, 8.297, 23.621], [2.283, 10.006, 17.947], [6.419, 3.047, 21.812], [9.237, 8.234, 17.847], [4.945, 10.047, 23.202], [1.189, 1.381, 18.191], [7.743, 8.31, 19.983], [6.09, 1.297, 23.624], [9.578, 5.592, 14.8], [1.168, 3.048, 21.814], [1.169, 10.05, 21.813], [7.532, 4.798, 22.097], [10.424, 10.302, 18.906], [2.281, 1.299, 22.101], [8.594, 6.575, 19.245], [10.153, 8.769, 14.882], [7.531, 8.298, 22.098], [3.673, 10.016, 19.429], [3.612, 6.223, 17.808], [2.429, 1.287, 19.987], [3.697, 10.049, 21.617], [4.945, 6.547, 23.201], [6.418, 6.547, 21.81], [3.697, 6.551, 21.617], [7.966, 4.797, 19.994], [7.312, 10.426, 17.854], [0.84, 8.298, 23.625], [8.846, 2.909, 14.292], [0.088, 6.769, 19.411], [8.401, 3.048, 19.226], [1.121, 1.798, 16.319], [10.265, 2.815, 18.752], [0.84, 1.297, 23.625], [9.103, 5.482, 17.411], [6.09, 4.797, 23.623], [5.173, 4.356, 19.306], [4.84, 8.424, 19.243], [7.778, 1.328, 19.992], [7.477, 3.094, 17.408], [4.237, 9.557, 10.364], [7.081, 1.209, 15.279], [2.771, 2.926, 15.832], [6.435, 6.435, 18.512], [6.443, 8.393, 17.465], [10.227, 4.669, 12.8], [8.529, 8.86, 11.141], [1.036, 4.879, 18.521], [3.034, 3.725, 12.21], [5.557, 4.681, 17.087], [6.811, 5.099, 15.213], [7.993, 7.726, 12.675], [1.861, 5.715, 12.623], [2.639, 5.08, 15.711], [4.793, 1.168, 18.795]]}, "structure_after_r2SCAN": {"cell_angstrom": [10.5, 10.5, 29.0], "elements": "O Si O Si O O O O O O Si O Si O O O O Si O Si O O O Si O O Si O O O O Si Si Si O O Si O Si O O O O O O O Si Si Si O Si O Si Si O Si O O O O Si O Si Si O O O O O O Si O O Hf O O Hf Hf Hf Hf O Hf O O Hf O Hf Hf Hf Hf O Hf O O O Hf O O Hf Hf O O O O O O O O O O O Hf Hf O O O O O Hf O Hf Hf O Hf Hf O O O Hf O O O O O O O Hf O O O O O O O O O Ca O In O Ca Ca In Ca Ca Ca O O O O O", "tags": "01110011101001001010010001100110000011100011000111010000011110111111101121121222211212222111122112211222212212121121222121121112222112111112121111111111111111111", "positions_angstrom": [[3.092, 1.121, 7.741], [1.255, 9.758, 11.085], [5.378, 5.717, 9.863], [6.034, 1.826, 11.345], [2.183, 6.984, 5.95], [3.866, 6.94, 7.99], [1.648, 2.294, 9.63], [9.861, 8.471, 9.63], [1.119, 3.064, 12.074], [9.058, 6.115, 8.659], [4.359, 8.81, 14.971], [5.565, 9.463, 7.583], [1.804, 0.98, 8.706], [2.069, 8.166, 11.003], [3.583, 2.873, 5.927], [0.832, 9.074, 6.588], [6.891, 1.871, 12.715], [8.568, 6.41, 7.149], [2.017, 10.098, 9.554], [7.041, 9.083, 8.144], [3.903, 4.361, 8.224], [0.033, 9.054, 12.146], [1.005, 6.893, 8.261], [4.42, 4.039, 6.71], [9.868, 6.897, 6.259], [5.224, 3.308, 11.21], [2.449, 0.43, 13.544], [9.535, 0.22, 5.58], [8.294, 2.97, 8.21], [0.21, 0.627, 10.946], [2.488, -0.074, 11.987], [8.001, 0.454, 6.113], [0.483, 0.132, 6.315], [3.167, 1.306, 6.136], [6.786, 10.088, 5.375], [8.024, 4.979, 6.526], [2.841, 6.231, 16.232], [5.815, 5.486, 12.442], [1.8, 6.583, 11.251], [7.524, 7.674, 7.391], [7.779, 2.079, 5.934], [0.487, 0.898, 7.762], [6.917, 8.967, 9.755], [1.351, 6.824, 16.699], [7.997, 10.326, 7.642], [5.934, 3.531, 6.916], [3.774, 6.914, 6.346], [8.178, 3.047, 9.822], [0.553, 2.216, 10.853], [5.405, 8.19, 13.886], [7.532, 3.424, 6.858], [5.058, 0.624, 11.182], [3.947, 5.738, 9.097], [5.308, 9.598, 5.986], [4.627, 8.132, 5.634], [0.841, 7.464, 6.738], [4.285, 0.281, 5.568], [7.19, 1.829, 10.182], [3.25, 9.778, 14.345], [8.788, 0.064, 13.284], [7.932, 1.381, 13.852], [4.343, 5.45, 5.882], [10.274, 6.955, 9.323], [6.015, 4.763, 11.036], [9.645, 2.989, 10.486], [3.685, 7.44, 15.565], [0.272, 6.204, 10.681], [2.85, 5.786, 10.259], [7.527, 4.391, 10.527], [1.712, 0.873, 5.503], [10.204, 9.775, 13.62], [3.066, 1.905, 13.803], [3.774, 2.773, 21.445], [6.036, 0.898, 16.78], [7.656, 7.399, 15.495], [8.975, 8.019, 23.4], [0.956, 8.187, 18.352], [10.272, 2.768, 23.028], [2.36, 8.02, 21.927], [5.024, 2.768, 23.029], [6.495, 9.768, 21.638], [8.478, 4.043, 15.646], [2.542, 2.837, 17.918], [9.024, 6.268, 21.442], [8.593, 9.756, 19.188], [8.975, 1.021, 23.4], [10.272, 6.268, 23.028], [10.273, 9.767, 23.029], [7.609, 1.018, 21.924], [9.554, 7.074, 15.836], [0.866, 0.341, 13.892], [3.883, 2.71, 19.378], [2.299, 8.151, 19.81], [9.024, 9.767, 21.442], [3.726, 8.021, 23.403], [6.756, 6.732, 13.807], [2.805, 4.549, 19.869], [3.725, 4.525, 23.404], [2.359, 4.522, 21.928], [4.62, 6.048, 19.394], [4.841, 2.446, 16.322], [0.916, 4.519, 23.45], [3.725, 1.022, 23.402], [8.975, 4.52, 23.4], [1.247, 6.27, 21.639], [5.103, 9.636, 16.17], [9.026, 2.769, 21.441], [6.168, 8.018, 23.448], [2.361, 9.729, 17.772], [6.497, 2.768, 21.639], [9.318, 8.01, 17.674], [5.023, 9.768, 23.029], [1.25, 1.103, 18.07], [7.799, 8.037, 19.797], [6.168, 1.018, 23.45], [9.606, 5.417, 14.626], [1.246, 2.769, 21.64], [1.246, 9.77, 21.64], [7.61, 4.518, 21.924], [10.503, 10.039, 18.742], [2.359, 1.02, 21.928], [8.643, 6.303, 19.064], [10.136, 8.636, 14.735], [7.609, 8.019, 21.925], [3.733, 9.72, 19.266], [3.647, 5.865, 17.615], [2.502, 1.01, 19.813], [3.774, 9.77, 21.444], [5.023, 6.268, 23.028], [6.496, 6.268, 21.637], [3.775, 6.271, 21.444], [8.068, 4.523, 19.816], [7.381, 10.155, 17.705], [0.917, 8.019, 23.452], [8.88, 2.66, 14.211], [0.154, 6.509, 19.199], [8.49, 2.767, 19.075], [1.218, 1.519, 16.206], [10.349, 2.57, 18.593], [0.917, 1.018, 23.452], [9.151, 5.294, 17.206], [6.168, 4.517, 23.45], [5.275, 4.068, 19.158], [4.853, 8.1, 19.077], [7.863, 1.05, 19.82], [7.577, 2.849, 17.237], [4.203, 9.431, 10.354], [7.108, 0.918, 15.128], [2.862, 2.678, 15.785], [6.487, 6.155, 18.348], [6.454, 8.13, 17.357], [10.199, 4.746, 12.569], [8.499, 8.765, 11.14], [1.137, 4.634, 18.389], [3.135, 3.914, 12.626], [5.659, 4.45, 16.948], [6.859, 4.902, 15.034], [8.033, 7.333, 12.477], [1.846, 5.838, 12.644], [2.803, 4.831, 15.392], [4.87, 0.886, 18.672]]}, "run_times": ["melt and quench of 2 cells with the learned potential PET-MAD, 64 runs (161 atoms): 2,178 to 7,550 s each on 4 vCPUs (AMD EPYC, Intel Xeon).", "r²SCAN relaxation, 127 runs (161 atoms): 115 to 838 s each on 16 vCPUs (AMD EPYC, Intel Xeon).", "HSE06 single point, 4 runs (161 atoms): 594 to 730 s each on 16 vCPUs (AMD EPYC)."]}